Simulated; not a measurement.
{"formula": "Rb3La2PuTe6", "space_group": "C2/m", "property": "magnetic ordering temperature, exchange couplings and magnons", "method": {"name": "r²SCAN+rVV10 fit to collinear orders' energies, with a classical Monte Carlo", "program": "The DFT code and UppASD 6.0.2", "known_error": "Our tests had too few crystals with such spins to give its error."}, "notes": ["These values belong to the calculated collinear order, which may well not be the real one, and another order would have others.", "The couplings are from the energies of collinear orders, with the relaxed crystal held. 10 runs were made, in cells of up to 24 atoms. The k-meshes have 18 to 24 points.", "The Curie–Weiss temperature is much rougher than an ordering temperature, and can have the wrong sign where couplings compete.", "With the same couplings, quantum spins S would have mean-field and Curie–Weiss temperatures (S + 1)/S times as large as these classical ones.", "The remaining notes are on the crystal's structure and ground state.", "A partly filled 5f shell has several states in r²SCAN, and a calculation can end in one that is up to 0.1 eV per atom above the lowest, with another gap and another ranking of the magnetic orders.", "With moments on an open 5f shell, the gap in r²SCAN+rVV10 was typically one to two thirds of HSE06's in our tests, both without spin–orbit coupling, which may narrow them.", "r²SCAN+rVV10 can choose the wrong magnetic order, or give one to a crystal that really has none."], "caution": "Some of these results are doubtful; see the notes after them.", "values": {"curie_temperature_K": null}, "structure": {"cell": {"a": 8.121, "b": 14.015, "c": 8.823, "beta": 107.84}, "sites": [["Rb", "2a", 0, 0, 0], ["Rb", "4g", 0, 0.3314, 0], ["La", "4h", 0, 0.1664, 0.5], ["Pu", "2d", 0, 0.5, 0.5], ["Te", "4i", 0.242, 0, 0.7087], ["Te", "8j", 0.2329, 0.3364, 0.7077]], "relaxed_in": "r²SCAN+rVV10", "starting_structure": "a calculated one from the Alexandria database"}, "ground_state": {"method": "r²SCAN+rVV10", "program": "dft", "energy_above_hull_meV_per_atom": 0, "magnetic_order": "ferromagnetic", "kind_of_order_is_decided_in_this_method": false}, "notes_on_the_results": {"notes": ["Because of the f moments of Pu, none of the figures below is given as a value.", "They are fitted to E = −Σ J e·e over pairs of unit vectors, so a positive J favours parallel spins. There are 3 couplings, out to 8.8 Å, which take in those of longer bonds. Of the couplings, 1 is too small to tell from none, and taken as none. The fit misses the energies by 0.05 meV per spin, where those energies span 1.6 meV per spin. So large a misfit could hide weak couplings that matter, so the results are rough. The spins are Pu 5.0 μB, by the orders' net moments. Spin–orbit coupling is left out, and the functional describes the f moments of Pu badly, so what follows may be far from the truth. One of the orders lies 0.23 meV per spin below the calculated order.", "The chief couplings in meV, each with the first atom's number of such neighbours: Pu–Pu −0.06 (4 at 8.10 Å), +0.74 (2 at 8.12 Å).", "All of one atom's couplings add up to: Pu +1.26 meV.", "Cooled in UppASD, the model ends in a spiral or canted state, 0.22 meV per spin below this order. That gain is 26.1% of the cooled state's energy. In that state the Pu–Pu pairs at 8.10 Å that are parallel in this order have a mean cosine of −1.00.", "In a classical Monte Carlo (UppASD) the cooled state orders at 2.0 K, against 6.6 K in mean field. That state isn't the collinear order that was calculated. In one direction its order has next to no stiffness, since its layers or chains are hardly coupled or since couplings cancel, and a lone layer or chain of such spins never quite orders. So the Monte Carlo's figure is only an estimate: the temperature at which the order spreads across the finite sample that was simulated, or across one of its layers. Whether and where the real crystal orders would depend on its anisotropy and on quantum fluctuations, which are left out. The Curie–Weiss temperature is +4.9 K for these classical spins.", "The remaining notes are on the crystal's structure and ground state.", "The ground state's moments on plutonium are the spins alone, without the orbital moments that spin–orbit coupling brings. The real moments on plutonium, and their order, may be quite different, or they may vanish.", "The magnetic order is undecided, since the lowest states are too close to rank with confidence. The spins lie 8.1 Å or more apart and hardly couple, so they would be paramagnetic at all but the lowest temperatures.", "The gap depends on the order: in r²SCAN+rVV10 and on the same k-points, another state, with opposed spins and no net moment, has a gap that is 0.10 eV wider."]}, "run_times": {"this_property": ["r²SCAN+rVV10 single point, 10 runs (24 atoms, spin-polarised): from 96 s to 16 min (both of those: 24 k-points) on 16 vCPUs, summing to 45 min.", "UppASD, classical Heisenberg Monte Carlo temperature scan with the model's ground state (1 spin and 3 couplings per cell, supercells of some thousands of spins): 31 s on 16 vCPUs (Intel Xeon).", "Together these used 12 vCPU-hours."]}}